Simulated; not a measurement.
{"conductor": "NiAl (CsCl type)", "boundary": "Σ5 (310)[001] symmetric tilt boundary", "disorientation_deg": 36.9, "guest": "Ru in place of Al", "series": ["The resistance that guests add to the Σ5 (310)[001] symmetric tilt boundary of NiAl (CsCl type)", "The resistance that Ru adds to conductors' grain boundaries"], "method": "Landauer transmission at zero bias between two semi-infinite perfect crystals, from plane-wave PAW DFT in our DFT code, in r²SCAN, PBEsol and LAK (the meta-GGA of Lebeda, Aschebrock and Kümmel), all on one structure. The junction's potential comes from a slab of 110 atoms, with about 15 Å or more of each crystal, k-points that span 38 Å or more, a Gaussian smearing of 0.1 eV and no search for lower electronic states. Each crystal's potential comes from a bulk run of its own. The plane waves fade out smoothly around 480 eV in r²SCAN, 360 eV in PBEsol and 570 eV in LAK. The conductance per area, G, is averaged over the electrons' energies at 300 K, with the atoms at rest, and is summed over 761 inequivalent k-points in r²SCAN, which the program refined. With G₁ and G₂ the perfect crystals' ballistic conductances, the specific resistance is 1/G − (1/G₁ + 1/G₂)/2, a formula that takes the arriving electrons' directions to be randomised. 1 fΩ m² is 10⁻¹⁵ Ω m². Those sizes and methods are of the cell with 3.86 guests per nm². The clean boundary has the same cutoffs, in its own repeat.", "structure_found_by": "The clean boundary is flat, ordered and at 0 K. 664 trials on interatomic potentials, ranked by the learned potential PET-MAD, proposed its forms, at the crystal's own composition. r²SCAN relaxed the best in a periodic bicrystal, whose boundaries are about 13 Å apart, and this is the lowest that ended soundly, or the simplest that ties with it. It was then set between two perfect crystals at r²SCAN's lattice, which were held at the offset of that bicrystal's grains, and r²SCAN relaxed the 19 Å between them again, in a slab with about 7 Å or more of each. At 1.29 guests per nm², a learned potential proposed the guest's sites, r²SCAN relaxed 4 of them, and the lowest sound one was taken. Each denser cell starts from that site in a smaller repeat, with no new search, so it needn't be the lowest form at its coverage, and whether it would form wasn't calculated. Every cell was relaxed as a bicrystal with guests at one of its two boundaries, whose grains could part and slide, and then between perfect crystals as the clean one was. The guests are an ordered array, and not a random one. The dilute guest had no moment over 0.1 μB, so no cell has spin.", "tests": "On 15 ordered grain boundaries in 11 conductors, 25 Å of each crystal in the slab changed the resistance by at most 0.5%. Relaxing a region about 10 Å thicker around each of those boundaries changed its resistance by at most 2%. As a second code, SIESTA with TBtrans repeated 200 of our smaller ordered boundaries in PBEsol, on the same structures and by the same formula. Of those, 95 had a guest, and 183 were drawn at random. It gave no result on 2 more. Our DFT code's whole resistance differed from SIESTA's by a median 1.3%, and by at most 20%. In seven null tests, in which the guest was the host's own atom in a shaken supercell, the resistance came within 1.5% of the clean boundary's, and our margin for a real change is twice that. Without the refined run, what the guests add in the main method moved by a median 0.2% of the clean boundary's resistance, and by at most 3%, in 51 cells of 19 cases. A null test at copper's coherent twin was then 3.6% off, so without that run the margin is 7% at a boundary that reflects under a tenth.", "lab_check": "We found no usable measurement of what a known amount of an impurity adds to a boundary's resistance. On elemental metals' clean boundaries this method missed its lab check, as in earlier studies, since real polycrystals resisted up to several times as much.", "the_dilute_site": {"about": "In r²SCAN, PBEsol and RPBE, on r²SCAN's structures, scaled to each method's lattice, at a fixed length and at 0 K. A negative energy favours the boundary over the guest's lowest such site in the bulk. In 20 tests, twice the area moved such an energy by about 0.04 eV on average (3 to 6% of the mean size), and by 0.2 eV at most. The lab check above isn't of these energies.", "sort": "in place of Al", "distance_from_the_boundary's_plane_A": 1.18, "segregation_energy_eV": {"r²SCAN": -0.65, "PBEsol": -0.59, "RPBE": -0.57}}, "by_coverage": [{"guests_per_nm2": 1.29, "guests'_spacing_along_their_rows_and_between_those_A": [8.6, 9.0], "doubts": ["Some of these results are doubtful; see the notes after them."], "results": {"r²SCAN": {"specific_resistance_fOhm_m2": 0.754, "conductance_per_fOhm_m2": 0.57, "perfect_crystal's_ballistic_conductance_per_fOhm_m2": 1.0, "percent_of_channels_reflected": 43.0, "program's_estimate_of_the_k_sum's_error_in_the_conductance_percent": 1.0}, "PBEsol": {"specific_resistance_fOhm_m2": 0.732, "conductance_per_fOhm_m2": 0.579, "perfect_crystal's_ballistic_conductance_per_fOhm_m2": 1.01, "percent_of_channels_reflected": 42.4, "program's_estimate_of_the_k_sum's_error_in_the_conductance_percent": 1.0}, "LAK": {"specific_resistance_fOhm_m2": 0.783, "conductance_per_fOhm_m2": 0.5602, "perfect_crystal's_ballistic_conductance_per_fOhm_m2": 0.998, "percent_of_channels_reflected": 43.9, "program's_estimate_of_the_k_sum's_error_in_the_conductance_percent": 1.0}}, "clean_boundary's_specific_resistance_fOhm_m2": {"r²SCAN": 0.575, "PBEsol": 0.556, "LAK": 0.595}, "added_resistance_fOhm_m2": {"r²SCAN": 0.179, "PBEsol": 0.176, "LAK": 0.188}, "added_as_percent_of_the_clean": {"r²SCAN": 31, "PBEsol": 32, "LAK": 32}, "agreement": "All 3 methods with a value have it raise the resistance, by 31% to 32%.", "in_r²SCAN": {"guest's_neighbours_within_1.25_times_its_shortest_bonds_A": {"Al": [2.37, 2.69, 2.69, 2.7, 2.75, 2.77], "Ni": [2.58, 2.58, 2.59, 2.59, 2.79, 2.79]}, "widening_over_the_clean_boundary_A": 0.0, "grains'_slide_from_the_start_A": 0.16, "largest_change_in_a_distance_under_3.5_A_from_the_start_A": 0.08, "guest's_Bader_charge_e": "left out, as the program doubted its basins"}, "notes_on_the_results": {"doubts": ["In r²SCAN and PBEsol and LAK this cell or the clean one lacks the second, refined self-consistent run, so their difference is less sure."]}}, {"guests_per_nm2": 3.86, "guests'_spacing_along_their_rows_and_between_those_A": [2.9, 9.0], "doubts": ["Some of these results are doubtful; see the notes after them."], "results": {"r²SCAN": {"specific_resistance_fOhm_m2": 0.869, "conductance_per_fOhm_m2": 0.5352, "perfect_crystal's_ballistic_conductance_per_fOhm_m2": 1.0, "percent_of_channels_reflected": 46.5, "program's_estimate_of_the_k_sum's_error_in_the_conductance_percent": 0.7}, "PBEsol": {"specific_resistance_fOhm_m2": 0.857, "conductance_per_fOhm_m2": 0.54, "perfect_crystal's_ballistic_conductance_per_fOhm_m2": 1.01, "percent_of_channels_reflected": 46.3, "program's_estimate_of_the_k_sum's_error_in_the_conductance_percent": 0.7}, "LAK": {"specific_resistance_fOhm_m2": 0.888, "conductance_per_fOhm_m2": 0.5289, "perfect_crystal's_ballistic_conductance_per_fOhm_m2": 0.997, "percent_of_channels_reflected": 47.0, "program's_estimate_of_the_k_sum's_error_in_the_conductance_percent": 0.7}}, "clean_boundary's_specific_resistance_fOhm_m2": {"r²SCAN": 0.575, "PBEsol": 0.556, "LAK": 0.595}, "added_resistance_fOhm_m2": {"r²SCAN": 0.294, "PBEsol": 0.301, "LAK": 0.293}, "added_as_percent_of_the_clean": {"r²SCAN": 51, "PBEsol": 54, "LAK": 49}, "agreement": "All 3 methods with a value have it raise the resistance, by 49% to 54%.", "in_r²SCAN": {"guest's_neighbours_within_1.25_times_its_shortest_bonds_A": {"Al": [2.36, 2.64, 2.71, 3.0], "Ni": [2.54, 2.54, 2.58, 2.58, 2.98, 2.98], "Ru": [2.86, 2.86]}, "widening_over_the_clean_boundary_A": -0.04, "grains'_slide_from_the_start_A": 0.66, "largest_change_in_a_distance_under_3.5_A_from_the_start_A": 0.69, "guest's_Bader_charge_e": -0.92}, "notes_on_the_results": {"doubts": ["From its start at the searched site the grains slid by 0.7 Å, and neighbours' distances changed by up to 0.7 Å. So the boundary has changed its form, and the added resistance includes that.", "In r²SCAN and PBEsol and LAK this cell or the clean one lacks the second, refined self-consistent run, so their difference is less sure."]}}], "the_boundary": {"about": "In r²SCAN, for the clean boundary in the periodic bicrystal. A bond joins unlike atoms within 3.1 Å. An atom is disturbed if its neighbours lie, as a root mean square, over a tenth of the shortest bond from their places in either grain.", "lattice_constants_A": [2.864, 2.864, 2.864], "energy_J_m2": 1.22, "excess_volume_A3_per_A2": 0.39, "repeat's_area_A2": 25.9, "the_boundary's_plane_is": "a mirror", "disturbed_atoms_per_nm2": 38.6, "net_bonds_missing_per_nm2": 15.4, "shortest_distances_A": {"bicrystal": {"Al–Al": 2.55, "Al–Ni": 2.41, "Ni–Ni": 2.36}, "bulk": {"Al–Al": 2.86, "Al–Ni": 2.48, "Ni–Ni": 2.86}}}, "structure_at_3.86_guests_per_nm2": {"guest's_place_among_the_atoms_between_counted_from_0": 19, "repeat_in_the_plane_A": [[2.8638, 0.0, 0.0], [0.0, 9.056, 0.0]], "lower_crystal": {"fills_the_heights_below_A": 3.372, "vectors_A": [[2.8638, 0.0, 0.0], [0.0, 9.056, 0.0], [0.0, -2.7168, 0.9056]], "atoms_A": [["Ni", 0.001, 5.42, 4.731], ["Al", 1.433, 4.515, 6.542]]}, "atoms_between_A": [["Al", 1.433, 3.602, 3.835], ["Ni", 0.001, 8.14, 3.808], ["Al", 1.433, 0.893, 4.741], ["Ni", 0.001, 5.425, 4.724], ["Al", 1.432, 7.247, 5.626], ["Ni", 0.001, 2.693, 5.666], ["Al", 1.432, 4.518, 6.53], ["Ni", 0.001, 9.049, 6.562], ["Ni", 0.0, 6.34, 7.418], ["Al", 1.432, 1.78, 7.489], ["Ni", 0.0, 3.612, 8.33], ["Al", 1.432, 8.146, 8.366], ["Al", 1.432, 5.435, 9.229], ["Ni", 0.0, 0.864, 9.358], ["Ni", 0.0, 7.195, 10.134], ["Al", 1.432, 2.712, 10.155], ["Ni", 0.0, 4.544, 10.979], ["Al", 1.432, 8.97, 11.228], ["Ni", 0.0, 1.884, 11.906], ["Ru", 1.432, 6.39, 12.069], ["Al", 1.432, 3.884, 12.904], ["Ni", 0.0, 8.727, 13.251], ["Ni", 0.0, 2.373, 14.241], ["Al", 1.432, 7.056, 14.33], ["Ni", 0.0, 5.077, 14.67], ["Al", 1.432, 0.623, 15.037], ["Al", 1.432, 3.409, 15.891], ["Ni", 0.0, 7.919, 16.06], ["Al", 1.432, 6.01, 16.791], ["Ni", 0.0, 1.589, 16.848], ["Ni", 0.0, 4.245, 17.763], ["Al", 1.432, 8.822, 17.8], ["Ni", 0.001, 6.957, 18.616], ["Al", 1.432, 2.463, 18.673], ["Al", 1.433, 5.17, 19.564], ["Ni", 0.001, 0.662, 19.578], ["Al", 1.433, 7.88, 20.459], ["Ni", 0.001, 3.359, 20.494], ["Al", 1.433, 1.542, 21.39], ["Ni", 0.001, 6.075, 21.379], ["Al", 1.433, 4.267, 22.29], ["Ni", 0.001, 8.781, 22.29]], "upper_crystal": {"fills_the_heights_above_A": 22.739, "vectors_A": [[-2.8638, 0.0, 0.0], [0.0, -9.056, 0.0], [0.0, 2.7168, 0.9056]], "atoms_A": [["Ni", 2.865, 4.264, 17.758], ["Al", 1.433, 5.169, 19.569]]}}, "run_times": ["r²SCAN relaxation between two leads, in our DFT code (74 atoms): 13 s on one H200.", "r²SCAN relaxation of a bicrystal and its third vector, in our DFT code (168 atoms): 254 s on 32 vCPUs (AMD EPYC 9755).", "r²SCAN relaxation of a bicrystal and its third vector, in our DFT code (168 atoms): 9 s on one H200.", "r²SCAN relaxation between two leads, in our DFT code, 2 runs (74 to 222 atoms): 12 to 32 s each on one H100.", "r²SCAN transmission in our DFT code, 2 runs (110 to 330 atoms): 73 to 257 s each on one H100.", "PBEsol transmission in our DFT code, 2 runs (110 to 330 atoms): 68 to 201 s each on one H100.", "LAK transmission in our DFT code, 2 runs (110 to 330 atoms): 75 to 313 s each on one H100.", "r²SCAN transmission in our DFT code (110 atoms): 701 s on 32 vCPUs (Intel Xeon).", "PBEsol transmission in our DFT code (110 atoms): 634 s on 32 vCPUs (Intel Xeon).", "LAK transmission in our DFT code (110 atoms): 536 s on 32 vCPUs (AMD EPYC).", "r²SCAN relaxation of a bicrystal and its third vector, in our DFT code, 2 runs (56 atoms): 21 to 269 s each on 16 vCPUs (AMD EPYC, Intel Xeon Platinum 8488C)."]}